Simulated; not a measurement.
{"formula": "La2Rh3SnGe4", "space_group": "P-4m2", "property": "electric field gradients and quadrupole couplings", "method": {"name": "r²SCAN", "program": "dft", "known_error": "In our tests on 74 crystals, 83 quadrupole couplings of various elements lay typically 10% from the measured ones, and within 25% four times in five, though small ones can be far off."}, "notes": ["The gradients are for atoms at rest. Vzz is the tensor's principal value of largest size. A coupling is the size of eQVzz/h, for the isotope's tabulated quadrupole moment Q (Stone, IAEA, INDC(NDS)-0833, 2021). A site's number counts its element's sites in the structure's order.", "Spin–orbit coupling is left out, which can move the gradients at and beside Sn. In our tests it moved some heavy elements' by next to nothing, and Bi's in Bi₂Se₃ by over half."], "values": {"sites": {"La": {"Vzz_1e21_V_per_m2": 4.37, "asymmetry": 0.75, "Vzz_axis": "along c (towards a neighbouring Rh)", "isotope": "139La", "quadrupole_coupling_size_MHz": 21.7, "highest_NQR_line_MHz": 4.38}, "Rh1": {"Vzz_1e21_V_per_m2": -3.19, "asymmetry": 0.0}, "Rh2": {"Vzz_1e21_V_per_m2": 0.39, "asymmetry": 0.57}, "Sn": {"Vzz_1e21_V_per_m2": -11.0, "asymmetry": 0.0}, "Ge1": {"Vzz_1e21_V_per_m2": -6.13, "asymmetry": 0.0, "isotope": "73Ge", "quadrupole_coupling_size_MHz": 29.0, "highest_NQR_line_MHz": 4.84}, "Ge2": {"Vzz_1e21_V_per_m2": -5.76, "asymmetry": 0.0, "isotope": "73Ge", "quadrupole_coupling_size_MHz": 27.3, "highest_NQR_line_MHz": 4.55}, "Ge3": {"Vzz_1e21_V_per_m2": 6.13, "asymmetry": 0.49, "isotope": "73Ge", "quadrupole_coupling_size_MHz": 29.0, "highest_NQR_line_MHz": 4.75}}}, "structure": {"cell": {"a": 4.338, "c": 10.489}, "sites": [["La", "2g", 0, 0.5, 0.2656], ["Rh", "1a", 0, 0, 0], ["Rh", "2g", 0, 0.5, 0.6151], ["Sn", "1b", 0.5, 0.5, 0], ["Ge", "1c", 0.5, 0.5, 0.5], ["Ge", "1d", 0, 0, 0.5], ["Ge", "2g", 0, 0.5, 0.8449]], "relaxed_in": "r²SCAN", "starting_structure": "a calculated one from the Alexandria database"}, "ground_state": {"method": "r²SCAN", "program": "dft", "energy_above_hull_meV_per_atom": 81, "magnetic_order": "none"}, "notes_on_the_results": {"notes": ["At Rh1, Rh2, Sn, Ge1, Ge2 and Ge3, a coarser mesh of k-points may change the gradient by up to a quarter, or by 0.04 × 10²¹ V/m² where it is small."]}, "run_times": {"this_property": ["r²SCAN single point with electric field gradients, 2 runs (10 atoms): 17 s (968 k-points) and 42 s (1,960 k-points) on 16 vCPUs (AMD EPYC)."]}}